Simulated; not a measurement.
{"formula": "Tl3PaS4", "space_group": "Cmmm", "property": "relaxed structure and formation energy", "method": {"name": "r²SCAN+rVV10", "program": "dft", "known_error": "On compounds of Pa to Cm in our tests, with or without rVV10, it missed over 50 measured formation enthalpies by 0.07 to 0.08 eV per atom and 147 volumes by 2.2% on average. Its competing phases and elements may have used any of our builds. Put on one zero, their energies agreed within 0.13 meV per atom in nine of ten, but about one magnetic run in fifty ended in another state."}, "notes": ["A learned potential took the relaxation's first steps, and DFT finished it. No distortion of lower symmetry was looked for, except any that an order of spins or orbitals brings, so the crystal may be unstable against one.", "The values with spin–orbit coupling rest on a further run, with no atom moved. All the others leave it out. With Pa to Cm we haven't tested the coupling's effect on the formation energy against measurement, and it can differ much between functionals and between programs.", "The hull is built from a list of measured and predicted phases of these elements, in the same method. Most of those were relaxed by a learned potential and then loosely by DFT, which in a few left the potential's cell as it was.", "In our tests the cohesive energies of Th to Cm missed by up to 1 eV per atom.", "Without spin–orbit coupling, which lowers free atoms of Tl, Pb, Bi and Po, the cohesive energy is too high.", "A label such as Tl1 counts that element's sites, in the structure's order.", "The formation energy is relative to hcp Tl, tetragonal Pa and orthorhombic S₈.", "Our list of phases has no other structure of this formula, so none was compared.", "Few compounds of Pa have been made, so a missing competing phase is likelier than usual.", "Protactinium has no stable isotope, so this crystal is radioactive.", "Its two gaps alone don't show whether spin–orbit coupling has inverted the bands.", "Without spin–orbit coupling, a narrow gap in r²SCAN+rVV10 of a compound of Sb, Te, Hg or Tl can be too wide as well as too narrow.", "With spin–orbit coupling a gap in r²SCAN+rVV10 is usually too narrow, unless the bands are inverted, so it needn't be nearer the real one than the gap without."], "caution": "Some of these results are doubtful; see the notes after them.", "values": {"formation_energy_eV_per_atom": -1.038, "energy_above_hull_meV_per_atom": 0, "cohesive_energy_eV_per_atom": 4.32, "band_gap_eV": 0.56, "gap_is_direct": false, "least_direct_gap_eV": 0.93, "density_g_per_cm3": 7.17, "volume_Å3_per_atom": 28.17, "magnetic_order": "none", "formation_energy_with_spin_orbit_eV_per_atom": -0.988, "band_gap_with_spin_orbit_eV": 0.35, "least_direct_gap_with_spin_orbit_eV": 0.68, "dimensions_of_bonding": 3, "is_polar": false, "nearest_neighbours_Å": {"Pa–S": 2.55, "Tl–S": 3.08}, "neighbours": {"Tl1": "6 S (4 at 3.36 and 2 at 3.59 Å) [TlS₆ octahedron, angles 76 to 104°]", "Tl2": "6 S (4 at 3.08 and 2 at 3.10 Å) [TlS₆ octahedron, angles 75 to 105°]", "Pa": "6 S (2 at 2.55 and 4 at 2.74 Å) [PaS₆ octahedron, angles 83 to 97°]", "S1": "2 Pa at 2.74 Å (97° apart) and 4 Tl (2 at 3.10 and 2 at 3.36 Å)", "S2": "1 Pa at 2.55 Å and 5 Tl (4 at 3.08 and 1 at 3.59 Å)"}, "lowest_mixture_of_other_formulas": [{"formula": "TlPaS3", "space_group": "R-3", "share_of_atoms": 0.625, "formation_energy_eV_per_atom": -1.388, "structure_is_from": "OQMD"}, {"formula": "Tl2S", "space_group": "P3", "share_of_atoms": 0.375, "formation_energy_eV_per_atom": -0.418, "structure_is_from": "the Materials Project"}], "energy_above_that_mixture_meV_per_atom": -14}, "structure": {"cell": {"a": 8.913, "b": 12.277, "c": 4.118}, "sites": [["Tl", "2a", 0, 0, 0], ["Tl", "4f", 0.25, 0.25, 0.5], ["Pa", "2b", 0.5, 0, 0], ["S", "4h", 0.2972, 0, 0.5], ["S", "4i", 0, 0.2926, 0]], "relaxed_in": "r²SCAN+rVV10", "before_relaxation": {"source": "a calculated one from the Open Quantum Materials Database", "space_group": "Cmmm", "cell": {"a": 8.976, "b": 12.505, "c": 4.17}, "sites": [["Tl", "2a", 0, 0, 0], ["Tl", "4f", 0.25, 0.25, 0.5], ["Pa", "2b", 0.5, 0, 0], ["S", "4h", 0.2997, 0, 0.5], ["S", "4i", 0, 0.2961, 0]]}}, "notes_on_the_results": {"notes": ["With a gap as narrow as this crystal's, r²SCAN+rVV10 can put the wrong valley lowest, as it does in Ge.", "Through its 6 S, Tl1 shares edges with 10 Tl and 2 Pa, and corners with 6 Pa. Through its 6 S, Tl2 shares edges with 8 Tl and 4 Pa, and corners with 6 Tl (Tl–S–Tl 160 to 164°). Through its 6 S, Pa shares edges with 10 Tl and 2 Pa, and corners with 6 Tl.", "The relaxed crystal is itself among the listed phases, one from OQMD.", "No moments survive from a start with parallel spins.", "The band gap is indirect, from the zone-boundary point k = (0, 1, 0) to a point near k = (0, 1, 0.43). The least direct gap lies at the zone-boundary point k = (0, 0, 0.5). Here k is in the reciprocal axes of the conventional cell."]}, "run_times": {"relaxation_and_ground_state": ["The learned potential PET-MAD, first guess at the structure, which DFT may not use (8 atoms): 11 s on 4 vCPUs (AMD EPYC).", "r²SCAN+rVV10 single point, 3 runs (8 atoms): from 3 s (54 k-points) to 12 s (54 k-points, spin-polarised) on 4 vCPUs, summing to 24 s.", "r²SCAN+rVV10 relaxation, 2 runs (8 atoms): 5 s (168 k-points, 2 steps) and 15 s (105 k-points, 7 steps) on 16 vCPUs.", "r²SCAN+rVV10 single point with band energies (8 atoms, 96 k-points, bands at 119 k-points): 12 s on 16 vCPUs (AMD EPYC).", "r²SCAN+rVV10 single point with band energies (8 atoms, 96 k-points, bands at 32 k-points): 6 s on 4 vCPUs (AMD EPYC).", "r²SCAN+rVV10+SOC single point with band energies, 2 runs (8 atoms, 54 k-points): 6 s (bands at 11 k-points) and 9 s (with a search for the band edges over many further k-points) on 16 vCPUs (AMD EPYC).", "Together these used 15 vCPU-minutes."]}}